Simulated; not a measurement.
{"material": "amorphous SiO₂/largely crystalline HfO₂ with an oxide layer of 50% Be and 50% Mg, at 10.9×10¹⁴ cations/cm²", "family": "thinner and thicker dipole layers between amorphous silica and largely crystalline hafnia", "design": {"dopant": "Be", "codopant": "Mg", "share": 50, "cations": 12}, "added_cations_1e14_per_cm2": {"Be": 5.44, "Mg": 5.44}, "method": "Learned potentials made this structure. NEP89 quenched the two films, and PET-MAD relaxed them, and then, with every mass set to 25 u, melted the middle of the stack at 5000 K, held it at 3200 K for 4.5 ps, cooled it to 1400 K in 9 ps and then to 100 K, and relaxed it. r²SCAN at 500 eV (PAW, Γ point, dipole correction) then relaxed it for up to 12 steps, towards 0.12 eV/Å. Atoms tagged 0 stayed where the potentials put them, and those tagged 2 moved as one body. The undoped stacks' and crystalline oxides' values were calculated beforehand in the DFT code, with the same PAW files. A threshold shift is the vacuum step of a blank, which is the same stack with a layer of HfO₂, less this stack's. The blank's layer has as many cations as this one. What HSE06 adds to the blank is taken from a blank with eight. No cell was tested for whether bonds still join the silica to the hafnia.", "check_against_measurements": "At this dose the method failed its check. With La, Al and Y, mean shifts from the blank were 0.37 V off, where predicting no shift gives 0.29, though the three came out in the measured order. From the stack with no layer, which wasn't the check's zero, they were 0.20 V off. The measured values were interpolated or scaled from other doses, and the other elements and quantities are unchecked at this one. No measured shift was compared for Be. Measured with Mg alone, in other stacks: −0.2 V (Ritzenthaler et al., ICICDT 2015) and −0.5 V (Sato et al., VLSI Symposium 2008), both at unknown doses.", "limits": "There is no silicon channel, gate metal or fixed charge, and the layer was put at the interface by hand. The potentials have no explicit long-range electrostatics. PET-MAD's energies favour large dipoles more than r²SCAN's do, so it probably exaggerates differences between layers. The slab's free faces can set its gap. The melt's height is fixed by an assumed volume for each oxide, which the added thickness mostly repeats.", "note": "This is one small glass. Its step scatters from glass to glass by 0.6 to 1.2 V, depending on the layer, so only the mean of many is a prediction. A state's shares are as the DFT code divides it among the atoms, and another division would give other shares.", "zero_of_the_shifts": "The blank only adds HfO₂ to HfO₂, which should shift nothing, yet its vacuum step lies 0.41 ± 0.05 V from that of the stack with no layer, for an unknown cause. So the zero of these shifts is unsure by about that much, and those from the blank were mostly more negative than the measured ones. This layer's mean shift is negative from the blank and positive from the stack with no layer, so the calculation doesn't show which way it moves a threshold.", "threshold_shift_of_all_cells_V": {"mean": -0.399, "standard_error": 0.084, "cells": 128, "mean_from_the_stack_with_no_layer": 0.011}, "r2SCAN": {"vacuum_step_hafnia_less_silica_eV": -1.936, "slab_gap_eV": 3.528, "highest_filled_state_shares": {"Si": 0.04, "O": 0.94, "Hf": 0.0, "Mg": 0.01, "Be": 0.0}, "lowest_empty_state_shares": {"Si": 0.0, "O": 0.4, "Hf": 0.6, "Mg": 0.0, "Be": 0.0}, "threshold_shift_V": 0.483, "largest_force_left_eV_per_angstrom": 0.115, "dopants": {"Be": {"effective_coordination_number": 3.15, "oxygen_bond_angstrom": 1.577, "share_of_its_oxygens_on_Si": 0.41, "share_of_its_oxygens_on_Hf": 0.59}, "Mg": {"effective_coordination_number": 4.19, "oxygen_bond_angstrom": 2.001, "share_of_its_oxygens_on_Si": 0.41, "share_of_its_oxygens_on_Hf": 0.59}}, "Si_O_Si_bridges": 42, "oxygens_on_one_Si": 12, "O_O_bonds": 0}, "structure_from_the_learned_potentials": {"cell_angstrom": [10.5, 10.5, 29.0], "elements": "Si O Si O O O O O O Si O O Si O O O Si O O O Si O O O Si O O O O O Si O Si Si Si Si Si Si O O O O O Si Si O O O Si O O Si O Si Si O O Si O Si O O O O Si O O O O O Si O O O O Hf O O O O Hf O O Hf O Hf Hf O O O O O Hf O Hf O Hf O Hf Hf Hf O Hf O Hf O Hf O Hf O O Hf O O Hf O Hf O O O O O O Hf Hf Hf Hf O O O O Hf O O O O O O O O O Hf O O Mg Mg O Be Be O O Mg O O Be O Mg O O Be O Mg Be O O O Be Mg", "tags": "110101100111101110000000111110101111000111001001001010011001101110010001122221121222121211112112111212122211222112112211121112211222222211112212111111111111111111111111", "positions_angstrom": [[9.212, 3.437, 13.101], [8.876, 1.867, 13.178], [9.562, 9.841, 6.762], [0.121, 8.818, 12.479], [8.583, 8.67, 6.154], [0.231, 3.437, 12.581], [1.837, 0.904, 12.738], [3.155, 3.699, 8.318], [9.185, 4.072, 6.058], [4.429, 7.087, 10.822], [2.874, 0.11, 10.371], [9.617, 0.31, 11.39], [7.456, 7.627, 9.95], [2.905, 9.26, 8.05], [4.08, 9.985, 12.741], [5.867, 3.291, 10.38], [2.413, 9.26, 9.653], [1.441, 1.63, 7.753], [7.373, 2.01, 6.237], [2.531, 6.176, 7.767], [7.741, 3.559, 6.689], [5.068, 5.57, 8.047], [2.299, 7.861, 5.827], [6.284, 1.317, 8.509], [3.126, 0.59, 11.909], [1.28, 2.951, 10.057], [8.671, 8.54, 10.541], [4.484, 6.765, 12.417], [8.948, 4.216, 14.528], [8.574, 0.166, 7.779], [4.343, 6.552, 14.005], [7.752, 3.458, 8.344], [4.199, 9.644, 14.316], [6.948, 2.49, 9.451], [5.321, 2.799, 11.851], [8.06, 0.946, 12.006], [7.122, 0.737, 7.252], [2.515, 6.272, 6.15], [0.587, 4.054, 7.773], [3.91, 5.717, 10.114], [6.467, 2.004, 12.682], [4.74, 3.974, 12.852], [2.121, 0.061, 5.849], [1.067, 1.28, 6.184], [9.001, 5.542, 11.267], [4.037, 5.784, 5.673], [10.129, 0.573, 5.85], [0.791, 9.094, 9.955], [3.575, 5.255, 8.602], [0.416, 9.106, 7.274], [7.83, 1.676, 10.542], [7.108, 8.424, 6.853], [10.394, 5.091, 10.594], [5.492, 5.781, 6.487], [1.964, 9.177, 6.724], [5.524, 5.681, 14.798], [5.925, 7.669, 10.516], [1.657, 3.068, 8.489], [7.347, 8.009, 8.413], [0.963, 4.023, 11.239], [7.968, 6.103, 10.181], [6.373, 9.893, 6.694], [3.26, 8.109, 10.416], [2.259, 4.721, 11.766], [10.047, 9.284, 11.01], [0.985, 2.749, 5.475], [1.237, 5.369, 5.602], [7.596, 10.151, 12.834], [6.233, 7.219, 6.221], [6.572, 4.59, 6.161], [0.334, 4.105, 6.172], [3.255, 5.348, 14.205], [9.293, 6.562, 12.507], [2.398, 8.208, 21.704], [0.635, 3.275, 23.52], [4.147, 7.094, 21.991], [5.892, 5.688, 21.505], [9.007, 3.465, 17.222], [4.181, 1.65, 19.948], [7.651, 0.468, 23.456], [5.454, 0.034, 19.445], [4.143, 3.279, 23.518], [0.641, 0.466, 23.462], [4.14, 1.843, 21.993], [0.629, 1.879, 19.779], [0.647, 7.092, 21.998], [7.849, 8.017, 17.691], [7.639, 3.277, 23.515], [7.463, 7.324, 15.248], [7.556, 4.284, 19.309], [9.441, 6.716, 17.556], [1.301, 8.753, 17.03], [9.389, 4.427, 23.093], [8.197, 9.587, 16.316], [5.989, 5.612, 19.205], [2.385, 0.431, 21.508], [9.588, 0.277, 19.362], [4.075, 6.434, 19.756], [7.206, 2.755, 18.021], [2.389, 4.426, 23.093], [2.376, 0.854, 19.509], [5.891, 2.959, 21.698], [0.591, 6.726, 16.503], [4.139, 5.718, 23.459], [0.637, 1.841, 21.991], [4.153, 8.526, 23.519], [2.158, 8.31, 18.836], [0.359, 4.568, 19.174], [5.892, 4.428, 23.087], [7.646, 8.527, 23.517], [5.897, 8.211, 21.696], [1.406, 0.262, 16.172], [10.094, 1.018, 17.517], [9.39, 5.687, 21.512], [2.21, 5.316, 19.417], [3.705, 9.52, 19.52], [9.4, 9.679, 23.088], [9.4, 8.209, 21.704], [2.252, 6.467, 17.743], [2.599, 3.511, 18.464], [1.751, 2.312, 16.329], [0.652, 8.524, 23.525], [0.43, 4.692, 16.329], [3.91, 2.559, 17.172], [0.503, 3.088, 17.774], [7.642, 1.843, 21.987], [5.9, 9.676, 23.088], [2.955, 0.709, 17.646], [5.522, 1.305, 17.79], [5.894, 0.434, 21.505], [7.638, 5.72, 23.465], [7.647, 7.094, 21.992], [4.143, 0.468, 23.461], [2.388, 2.955, 21.708], [9.395, 0.434, 21.501], [2.383, 5.683, 21.509], [1.001, 7.054, 19.89], [0.987, 9.829, 19.458], [5.394, 3.859, 18.029], [2.94, 10.228, 15.1], [0.641, 5.716, 23.47], [2.398, 9.677, 23.093], [7.677, 1.38, 19.518], [9.389, 2.961, 21.699], [6.278, 1.706, 14.597], [0.088, 0.422, 13.17], [5.631, 10.224, 14.923], [9.006, 0.533, 16.159], [10.376, 7.512, 13.162], [10.237, 0.319, 15.093], [7.584, 1.552, 16.158], [9.157, 5.556, 19.446], [10.485, 7.101, 14.652], [7.521, 6.886, 19.729], [9.545, 4.117, 15.948], [4.043, 1.883, 11.618], [7.463, 9.16, 14.456], [6.202, 9.232, 18.183], [8.308, 4.261, 12.024], [6.361, 6.454, 15.858], [4.245, 8.019, 14.654], [6.453, 10.472, 16.686], [3.296, 4.648, 12.774], [6.353, 6.483, 17.396], [8.817, 9.11, 19.015], [4.776, 2.949, 15.384], [4.685, 4.243, 14.49], [8.705, 6.182, 14.32]]}, "structure_after_r2SCAN": {"cell_angstrom": [10.5, 10.5, 29.0], "elements": "Si O Si O O O O O O Si O O Si O O O Si O O O Si O O O Si O O O O O Si O Si Si Si Si Si Si O O O O O Si Si O O O Si O O Si O Si Si O O Si O Si O O O O Si O O O O O Si O O O O Hf O O O O Hf O O Hf O Hf Hf O O O O O Hf O Hf O Hf O Hf Hf Hf O Hf O Hf O Hf O Hf O O Hf O O Hf O Hf O O O O O O Hf Hf Hf Hf O O O O Hf O O O O O O O O O Hf O O Mg Mg O Be Be O O Mg O O Be O Mg O O Be O Mg Be O O O Be Mg", "tags": "110101100111101110000000111110101111000111001001001010011001101110010001122221121222121211112112111212122211222112112211121112211222222211112212111111111111111111111111", "positions_angstrom": [[9.249, 3.457, 13.076], [8.861, 1.895, 13.16], [9.562, 9.841, 6.762], [0.145, 8.887, 12.423], [8.583, 8.67, 6.154], [0.257, 3.385, 12.54], [1.958, 0.912, 12.724], [3.155, 3.699, 8.318], [9.185, 4.072, 6.058], [4.432, 7.107, 10.786], [2.908, 0.127, 10.333], [9.68, 0.39, 11.323], [7.465, 7.664, 9.95], [2.905, 9.26, 8.05], [4.23, 10.01, 12.631], [5.89, 3.344, 10.333], [2.421, 9.276, 9.639], [1.441, 1.63, 7.753], [7.373, 2.01, 6.237], [2.531, 6.176, 7.767], [7.741, 3.559, 6.689], [5.068, 5.57, 8.047], [2.299, 7.861, 5.827], [6.284, 1.317, 8.509], [3.221, 0.608, 11.855], [1.308, 2.976, 10.064], [8.672, 8.606, 10.512], [4.494, 6.774, 12.371], [9.058, 4.247, 14.504], [8.574, 0.166, 7.779], [4.484, 6.594, 13.962], [7.752, 3.458, 8.344], [4.405, 9.691, 14.206], [6.948, 2.506, 9.423], [5.35, 2.841, 11.795], [8.105, 0.986, 11.929], [7.122, 0.737, 7.252], [2.515, 6.272, 6.15], [0.587, 4.054, 7.773], [3.899, 5.724, 10.112], [6.498, 2.027, 12.597], [4.795, 4.024, 12.796], [2.121, 0.061, 5.849], [1.067, 1.28, 6.184], [9.04, 5.579, 11.26], [4.037, 5.784, 5.673], [10.129, 0.573, 5.85], [0.798, 9.129, 9.91], [3.575, 5.255, 8.602], [0.416, 9.106, 7.274], [7.871, 1.716, 10.485], [7.108, 8.424, 6.853], [10.434, 5.119, 10.602], [5.492, 5.781, 6.487], [1.964, 9.177, 6.724], [5.711, 5.717, 14.673], [5.93, 7.699, 10.504], [1.657, 3.068, 8.489], [7.347, 8.009, 8.413], [1.002, 4.048, 11.243], [7.997, 6.152, 10.196], [6.373, 9.893, 6.694], [3.25, 8.118, 10.408], [2.262, 4.76, 11.831], [10.059, 9.343, 10.96], [0.985, 2.749, 5.475], [1.237, 5.369, 5.602], [7.647, 10.163, 12.702], [6.233, 7.219, 6.221], [6.572, 4.59, 6.161], [0.334, 4.105, 6.172], [3.387, 5.414, 14.233], [9.347, 6.619, 12.475], [2.673, 8.208, 21.548], [0.91, 3.274, 23.363], [4.422, 7.094, 21.834], [6.167, 5.688, 21.349], [9.246, 3.487, 17.151], [4.442, 1.651, 19.791], [7.926, 0.468, 23.3], [5.725, 0.041, 19.305], [4.418, 3.278, 23.361], [0.916, 0.465, 23.306], [4.415, 1.843, 21.836], [0.897, 1.877, 19.634], [0.922, 7.091, 21.841], [8.075, 8.021, 17.519], [7.913, 3.277, 23.359], [7.624, 7.378, 15.175], [7.813, 4.281, 19.212], [9.666, 6.706, 17.362], [1.537, 8.755, 16.871], [9.664, 4.427, 22.936], [8.417, 9.62, 16.163], [6.247, 5.604, 19.078], [2.66, 0.431, 21.351], [9.859, 0.258, 19.218], [4.339, 6.455, 19.62], [7.448, 2.761, 17.922], [2.663, 4.426, 22.936], [2.636, 0.842, 19.355], [6.165, 2.959, 21.541], [0.843, 6.734, 16.358], [4.414, 5.718, 23.302], [0.911, 1.841, 21.834], [4.428, 8.526, 23.363], [2.442, 8.315, 18.663], [0.626, 4.593, 19.036], [6.166, 4.428, 22.93], [7.921, 8.527, 23.361], [6.172, 8.211, 21.539], [1.61, 0.283, 16.031], [10.322, 1.044, 17.39], [9.664, 5.687, 21.355], [2.484, 5.33, 19.263], [3.976, 9.528, 19.37], [9.674, 9.679, 22.932], [9.675, 8.209, 21.548], [2.522, 6.466, 17.583], [2.86, 3.53, 18.332], [2.007, 2.319, 16.214], [0.926, 8.524, 23.368], [0.654, 4.692, 16.186], [4.155, 2.564, 17.066], [0.761, 3.111, 17.637], [7.917, 1.843, 21.83], [6.174, 9.676, 22.931], [3.204, 0.692, 17.5], [5.768, 1.316, 17.667], [6.169, 0.434, 21.349], [7.912, 5.72, 23.308], [7.921, 7.094, 21.835], [4.418, 0.468, 23.304], [2.663, 2.955, 21.551], [9.67, 0.434, 21.344], [2.658, 5.683, 21.353], [1.29, 7.069, 19.733], [1.254, 9.821, 19.296], [5.645, 3.866, 17.928], [3.14, 10.254, 14.981], [0.916, 5.716, 23.313], [2.673, 9.676, 22.936], [7.929, 1.364, 19.396], [9.664, 2.961, 21.543], [6.503, 1.768, 14.514], [0.182, 0.507, 13.066], [5.819, 10.288, 14.815], [9.218, 0.568, 16.042], [10.469, 7.557, 13.076], [10.426, 0.379, 14.979], [7.818, 1.59, 16.061], [9.408, 5.555, 19.281], [10.665, 7.132, 14.548], [7.787, 6.89, 19.578], [9.746, 4.148, 15.879], [4.078, 1.933, 11.537], [7.629, 9.186, 14.325], [6.456, 9.242, 18.039], [8.344, 4.303, 12.025], [6.521, 6.491, 15.749], [4.472, 8.073, 14.59], [6.689, 10.5, 16.56], [3.358, 4.724, 12.782], [6.559, 6.484, 17.274], [9.098, 9.106, 18.813], [5.013, 2.995, 15.293], [4.869, 4.278, 14.414], [8.877, 6.216, 14.311]]}, "run_times": ["melt and quench of 2 cells with the learned potential PET-MAD, 64 runs (168 atoms): 2,767 to 6,503 s each on 4 vCPUs (AMD EPYC, Intel Xeon).", "r²SCAN relaxation, 128 runs (168 atoms): 121 to 727 s each on 16 vCPUs (AMD EPYC, Intel Xeon).", "HSE06 single point, 4 runs (168 atoms): 395 to 955 s each on 16 vCPUs (AMD EPYC, Intel Xeon)."]}